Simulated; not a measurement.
{"formula": "LaPd2SnAs", "space_group": "P4/nmm", "property": "optical response and colour of a metal", "method": {"name": "r²SCAN", "program": "dft", "known_error": "In our tests on 21 metals, its reflectance near 633 nm missed the measured one by 4 percentage points in the median, but by 19 to 28 in copper, TiN and AuAl₂, and in an earlier test by 38 in VN."}, "notes": ["The spectrum is that of independent particles, without local fields or spin–orbit coupling. The free electrons' damping isn't calculated, but taken as 0.1 eV. The transitions between bands are smeared by 0.1 eV, and their lifetimes, which would smooth peaks and dips, are left out.", "A reflectance is a flat surface's at normal incidence, and the colour is that of its mirror reflection in daylight. They and ε are means over polarisations. The film is free-standing and has that mean ε, and the sunlight is AM1.5G. The sphere is far smaller than the wavelength, and a value for a range is a mean over photon energy. The dip is the lowest clear local minimum from 390 to 750 nm, and its place is only rough.", "r²SCAN misplaces the f levels of La, so the transitions from or to them are unreliable.", "The lowest plasmon is taken as the first energy at which ε₁ rises through zero with an ε₂ under 2, or under 5 if that zero is sharp. The strongest peak of energy loss can lie far higher. Over 8 eV ε₁ often grazes zero, so the plasmon can be many eV wide, and another zero could have counted. Its energy hasn't been tested against measurement."], "structure": {"origin_choice": 2, "cell": {"a": 4.62, "c": 10.05}, "sites": [["La", "2c", 0.25, 0.25, 0.2682], ["Pd", "2a", 0.75, 0.25, 0], ["Pd", "2c", 0.25, 0.25, 0.6037], ["Sn", "2c", 0.25, 0.25, 0.8675], ["As", "2b", 0.75, 0.25, 0.5]], "relaxed_in": "r²SCAN", "starting_structure": "a calculated one from the Open Quantum Materials Database"}, "values": {"unscreened_plasma_energy_of_free_electrons_eV": 4.11, "least_unscreened_plasma_energy_over_polarisations_eV": 2.71, "polarisation_of_plasmon_and_onset": "across c", "lowest_plasmon_eV": 12.35, "interband_onset_eV": null, "reflectance_percent": {"450 nm": 40, "550 nm": 51, "633 nm": 49, "650 nm": 49}, "permittivity_at_633_nm": {"ε1": -0.48, "ε2": 14}, "dip_in_reflectance": {"wavelength_nm": 400, "reflectance_percent": 37}, "interband_ε2": {"0.5 eV": 50, "0.75 eV": 42, "1 eV": 31, "1.25 eV": 25, "1.5 eV": 16, "2 eV": 14, "3 eV": 8.8, "5 eV": 7.3}, "plasmonic_quality_−ε1/ε2_at_633_nm": 0.03, "colour_CIELAB": {"L*": 76, "a*": -5, "b*": 10, "C*": 11}, "sunlight_absorbed_by_an_opaque_piece_percent": 43, "daylight_through_a_10_nm_film_percent": 31, "width_of_hyperbolic_range_eV": 0.0, "absorption_of_a_small_sphere_in_water_um2_per_um3": {"400 to 700 nm": 21, "700 to 1350 nm": 7.1}, "mean_interband_ε2_from_800_to_2500_nm": 32}, "ground_state": {"method": "r²SCAN", "program": "dft", "energy_above_hull_meV_per_atom": 124, "magnetic_order": "none"}, "notes_on_the_results": {"notes": ["The free electrons' plasma energy is 4.11 eV (4.7 across c and 2.7 along c). The plasmon is given for light polarised across c, where the crystal conducts best. That polarisation's ε₁ first rises through zero at 2.01 eV, but with an ε₂ of 14 that is too damped to count as a plasmon. The lowest zero that is sharp, or has little loss, is the plasmon at 12.35 eV.", "Up to 8 eV, the mean ε₂ of the transitions between bands has a local peak of 11 at 3.6 eV. For light polarised across c, the ε₂ of the transitions between bands is already over 1 at 0.3 eV, the lowest energy that is looked at, so no onset is given. A clear window, in which it stays under 1 just above the plasmon, is looked for only where the plasmon lies under 5 eV.", "At 633 nm, depending on the polarisation, it reflects 48% across c and 51% along c, a contrast of 3 points.", "The absorption of a small sphere of it in water has no strong, clear peak between 0.5 and 5 eV, but rises to 57 μm² per μm³ by 5 eV. The sphere's plasmon needs ε₁ near −3.5 and a small ε₂.", "From 5.09 eV to 5.88 eV, ε₁ is negative for one polarisation and positive for another, and that is the widest of several such stretches. But to count as hyperbolic it has to be larger in size than ε₂ in both, and no such range is 0.05 eV wide. Within that stretch it comes nearest at 5.68 eV, where ε is −1.5 + 6.7i across c and 0.80 + 6.8i along c."]}, "run_times": {"this_property": ["r²SCAN single point with independent-particle optics (10 atoms, 294 k-points, 147-point k-mesh for the optics, 184 bands, k·p interpolation between the k-points): 2.8 min on 4 vCPUs (Intel Xeon)."]}}